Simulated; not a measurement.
{"formula": "NaZnMoO4(OH)", "space_group": "Pnma", "property": "infrared spectrum", "method": {"name": "r²SCAN, from the harmonic vibrations at Γ and the Born charges", "program": "dft", "known_error": "In our tests of r²SCAN on 200 measured infrared and Raman lines of 41 crystals, half of the frequencies were within 1.6% and nine in ten within 7%, soft ones worst, but no intensity was compared with a measurement."}, "notes": ["By symmetry, the optical modes are 15Ag + 9B1g + 15B2g + 9B3g, seen in Raman spectra alone; 17B1u + 11B2u + 17B3u, seen in infrared spectra alone; and 12Au, seen in neither.", "Only a few kinds of bond are examined in naming a mode's motion, so it may also stretch others.", "The lines are at their harmonic, transverse frequencies. Stability away from Γ wasn't calculated. Intensities are areas, averaged over directions and for a mole of the formula as it's written. A relative one has the largest as 100, and is null where symmetry forbids the line. Brackets give the direction of the field that is absorbed. Only the main shares of the kinetic energy are given.", "Harmonic stretches of bonds to H lie several per cent above the real ones.", "The remaining notes are on the crystal's structure and ground state.", "In a wide-gap oxide of Ti, V, Nb, Ta, Mo or W, the gap in r²SCAN is typically 0 to 15% below the measured edge of absorption, by our tests."], "caution": "Some of these results are doubtful; see the notes after them.", "structure": {"cell": {"a": 7.83, "b": 6.124, "c": 9.218}, "sites": [["Na", "4c", 0.1374, 0.25, 0.3123], ["Zn", "4a", 0, 0, 0], ["Mo", "4c", 0.124, 0.25, 0.6709], ["O", "4c", 0.1324, 0.25, 0.0653], ["O", "4c", 0.3151, 0.25, 0.5629], ["O", "4c", 0.4536, 0.25, 0.9517], ["O", "8d", 0.1141, 0.0133, 0.7806], ["H", "4c", 0.2465, 0.25, 0.0229]], "relaxed_in": "r²SCAN", "starting_structure": "a measured one from the Crystallography Open Database"}, "values": {"infrared_active_lines": 45, "strongest_line_cm-1": 3508, "its_intensity_km_per_mol": 1471, "total_intensity_km_per_mol": 5876, "highest_polar_longitudinal_frequency_cm-1": 3537, "lines": [{"frequency_cm-1": 24, "symmetry": "Au", "relative_intensity": null, "raman_active": false, "kinetic_energy": "O 77%"}, {"frequency_cm-1": 25, "symmetry": "B1u (∥ c)", "relative_intensity": 0, "raman_active": false, "kinetic_energy": "O 65%, Zn 28%"}, {"frequency_cm-1": 26, "symmetry": "B2g", "relative_intensity": null, "raman_active": true, "kinetic_energy": "O 79%"}, {"frequency_cm-1": 63, "symmetry": "Ag", "relative_intensity": null, "raman_active": true, "kinetic_energy": "Mo 52%, O 34%"}, {"frequency_cm-1": 65, "symmetry": "B2u (∥ b)", "relative_intensity": 0, "raman_active": false, "kinetic_energy": "O 49%, Zn 36%"}, {"frequency_cm-1": 68, "symmetry": "B3u (∥ a)", "relative_intensity": 0, "raman_active": false, "kinetic_energy": "O 50%, Mo 27%, Zn 16%"}, {"frequency_cm-1": 79, "symmetry": "B1g", "relative_intensity": null, "raman_active": true, "kinetic_energy": "Mo 50%, Na 28%, O 22%"}, {"frequency_cm-1": 81, "symmetry": "Au", "relative_intensity": null, "raman_active": false, "kinetic_energy": "Zn 89%"}, {"frequency_cm-1": 83, "symmetry": "B3g", "relative_intensity": null, "raman_active": true, "kinetic_energy": "Mo 47%, O 35%, Na 18%"}, {"frequency_cm-1": 83, "symmetry": "B2u (∥ b)", "relative_intensity": 0, "raman_active": false, "kinetic_energy": "Zn 71%, O 23%"}, {"frequency_cm-1": 86, "symmetry": "Ag", "relative_intensity": null, "raman_active": true, "kinetic_energy": "Na 77%"}, {"frequency_cm-1": 88, "symmetry": "B1u (∥ c)", "relative_intensity": 1, "raman_active": false, "kinetic_energy": "Na 58%, Zn 15%"}, {"frequency_cm-1": 89, "symmetry": "B3u (∥ a)", "relative_intensity": 4, "raman_active": false, "kinetic_energy": "Na 83%"}, {"frequency_cm-1": 90, "symmetry": "Au", "relative_intensity": null, "raman_active": false, "kinetic_energy": "Zn 66%, Na 20%"}, {"frequency_cm-1": 101, "symmetry": "B2u (∥ b)", "relative_intensity": 0, "raman_active": false, "kinetic_energy": "Zn 76%, Na 17%"}, {"frequency_cm-1": 104, "symmetry": "Au", "relative_intensity": null, "raman_active": false, "kinetic_energy": "Zn 40%, Na 37%, O 15%"}, {"frequency_cm-1": 105, "symmetry": "B2g", "relative_intensity": null, "raman_active": true, "kinetic_energy": "Mo 56%, O 42%"}, {"frequency_cm-1": 105, "symmetry": "Au", "relative_intensity": null, "raman_active": false, "kinetic_energy": "Zn 34%, Mo 23%, O 22%"}, {"frequency_cm-1": 110, "symmetry": "B3g", "relative_intensity": null, "raman_active": true, "kinetic_energy": "Na 79%"}, {"frequency_cm-1": 111, "symmetry": "B1u (∥ c)", "relative_intensity": 0, "raman_active": false, "kinetic_energy": "O 38%, Mo 32%, Na 20%"}, {"frequency_cm-1": 112, "symmetry": "B1g", "relative_intensity": null, "raman_active": true, "kinetic_energy": "Na 61%, O 26%"}, {"frequency_cm-1": 114, "symmetry": "Ag", "relative_intensity": null, "raman_active": true, "kinetic_energy": "Mo 45%, O 43%"}, {"frequency_cm-1": 123, "symmetry": "B2g", "relative_intensity": null, "raman_active": true, "kinetic_energy": "Na 90%"}, {"frequency_cm-1": 125, "symmetry": "B3u (∥ a)", "relative_intensity": 0, "raman_active": false, "kinetic_energy": "Zn 61%, O 23%"}, {"frequency_cm-1": 130, "symmetry": "B2u (∥ b)", "relative_intensity": 10, "raman_active": false, "kinetic_energy": "Na 56%, Zn 35%"}, {"frequency_cm-1": 132, "symmetry": "B3g", "relative_intensity": null, "raman_active": true, "kinetic_energy": "O 91%"}, {"frequency_cm-1": 133, "symmetry": "B3u (∥ a)", "relative_intensity": 2, "raman_active": false, "kinetic_energy": "O 44%, Mo 24%, Zn 18%"}, {"frequency_cm-1": 134, "symmetry": "Au", "relative_intensity": null, "raman_active": false, "kinetic_energy": "O 33%, Zn 31%, Na 19%"}, {"frequency_cm-1": 144, "symmetry": "Ag", "relative_intensity": null, "raman_active": true, "kinetic_energy": "O 79%, Mo 15%"}, {"frequency_cm-1": 146, "symmetry": "B1g", "relative_intensity": null, "raman_active": true, "kinetic_energy": "O 89%"}, {"frequency_cm-1": 146, "symmetry": "B2g", "relative_intensity": null, "raman_active": true, "kinetic_energy": "Mo 57%, O 43%"}, {"frequency_cm-1": 148, "symmetry": "B3u (∥ a)", "relative_intensity": 5, "raman_active": false, "kinetic_energy": "Zn 42%, O 35%"}, {"frequency_cm-1": 153, "symmetry": "B2u (∥ b)", "relative_intensity": 1, "raman_active": false, "kinetic_energy": "O 52%, Zn 29%, Mo 16%"}, {"frequency_cm-1": 155, "symmetry": "B1u (∥ c)", "relative_intensity": 10, "raman_active": false, "kinetic_energy": "Zn 65%"}, {"frequency_cm-1": 167, "symmetry": "B1u (∥ c)", "relative_intensity": 0, "raman_active": false, "kinetic_energy": "Zn 53%, O 27%"}, {"frequency_cm-1": 171, "symmetry": "B1u (∥ c)", "relative_intensity": 3, "raman_active": false, "kinetic_energy": "Na 46%, O 23%, Mo 15%"}, {"frequency_cm-1": 178, "symmetry": "Ag", "relative_intensity": null, "raman_active": true, "kinetic_energy": "Na 70%, O 26%"}, {"frequency_cm-1": 184, "symmetry": "B2g", "relative_intensity": null, "raman_active": true, "kinetic_energy": "Na 76%, O 20%"}, {"frequency_cm-1": 193, "symmetry": "B3g", "relative_intensity": null, "raman_active": true, "kinetic_energy": "O 99%"}, {"frequency_cm-1": 199, "symmetry": "B1g", "relative_intensity": null, "raman_active": true, "kinetic_energy": "O 98%"}, {"frequency_cm-1": 213, "symmetry": "Au", "relative_intensity": null, "raman_active": false, "kinetic_energy": "O 92%"}, {"frequency_cm-1": 214, "symmetry": "B3u (∥ a)", "relative_intensity": 2, "raman_active": false, "kinetic_energy": "Zn 64%, Na 25%"}, {"frequency_cm-1": 222, "symmetry": "B3u (∥ a)", "relative_intensity": 0, "raman_active": false, "kinetic_energy": "Zn 42%, Na 26%, O 23%"}, {"frequency_cm-1": 226, "symmetry": "B1u (∥ c)", "relative_intensity": 3, "raman_active": false, "kinetic_energy": "Zn 53%, O 24%, Na 21%"}, {"frequency_cm-1": 230, "symmetry": "B2u (∥ b)", "relative_intensity": 1, "raman_active": false, "kinetic_energy": "O 94%"}, {"frequency_cm-1": 283, "symmetry": "Ag", "relative_intensity": null, "raman_active": true, "kinetic_energy": "O 81%"}, {"frequency_cm-1": 298, "symmetry": "B2u (∥ b)", "relative_intensity": 0, "raman_active": false, "kinetic_energy": "O 94%"}, {"frequency_cm-1": 301, "symmetry": "B3g", "relative_intensity": null, "raman_active": true, "kinetic_energy": "O 96%"}, {"frequency_cm-1": 305, "symmetry": "B2g", "relative_intensity": null, "raman_active": true, "kinetic_energy": "O 81%"}, {"frequency_cm-1": 306, "symmetry": "B3u (∥ a)", "relative_intensity": 4, "raman_active": false, "kinetic_energy": "O 78%"}, {"frequency_cm-1": 308, "symmetry": "Au", "relative_intensity": null, "raman_active": false, "kinetic_energy": "O 88%"}, {"frequency_cm-1": 310, "symmetry": "Ag", "relative_intensity": null, "raman_active": true, "kinetic_energy": "O 91%"}, {"frequency_cm-1": 313, "symmetry": "B1u (∥ c)", "relative_intensity": 2, "raman_active": false, "kinetic_energy": "O 75%, Na 19%"}, {"frequency_cm-1": 314, "symmetry": "B1g", "relative_intensity": null, "raman_active": true, "kinetic_energy": "O 100%"}, {"frequency_cm-1": 317, "symmetry": "B3u (∥ a)", "relative_intensity": 0, "raman_active": false, "kinetic_energy": "O 85%"}, {"frequency_cm-1": 326, "symmetry": "B2g", "relative_intensity": null, "raman_active": true, "kinetic_energy": "O 84%"}, {"frequency_cm-1": 330, "symmetry": "B1u (∥ c)", "relative_intensity": 8, "raman_active": false, "kinetic_energy": "O 76%, Mo 15%"}, {"frequency_cm-1": 336, "symmetry": "Ag", "relative_intensity": null, "raman_active": true, "kinetic_energy": "O 90%"}, {"frequency_cm-1": 336, "symmetry": "B3u (∥ a)", "relative_intensity": 0, "raman_active": false, "kinetic_energy": "O 91%"}, {"frequency_cm-1": 338, "symmetry": "B1g", "relative_intensity": null, "raman_active": true, "kinetic_energy": "O 87%"}, {"frequency_cm-1": 339, "symmetry": "B2u (∥ b)", "relative_intensity": 5, "raman_active": false, "kinetic_energy": "O 88%"}, {"frequency_cm-1": 340, "symmetry": "B3g", "relative_intensity": null, "raman_active": true, "kinetic_energy": "O 91%"}, {"frequency_cm-1": 345, "symmetry": "B1u (∥ c)", "relative_intensity": 0, "raman_active": false, "kinetic_energy": "O 88%"}, {"frequency_cm-1": 348, "symmetry": "B2g", "relative_intensity": null, "raman_active": true, "kinetic_energy": "O 91%"}, {"frequency_cm-1": 350, "symmetry": "Au", "relative_intensity": null, "raman_active": false, "kinetic_energy": "O 93%"}, {"frequency_cm-1": 368, "symmetry": "Ag", "relative_intensity": null, "raman_active": true, "kinetic_energy": "O 80%"}, {"frequency_cm-1": 371, "symmetry": "B1u (∥ c)", "relative_intensity": 1, "raman_active": false, "kinetic_energy": "O 89%"}, {"frequency_cm-1": 372, "symmetry": "B2g", "relative_intensity": null, "raman_active": true, "kinetic_energy": "O 90%"}, {"frequency_cm-1": 379, "symmetry": "B3u (∥ a)", "relative_intensity": 0, "raman_active": false, "kinetic_energy": "O 86%"}, {"frequency_cm-1": 428, "symmetry": "B2g", "relative_intensity": null, "raman_active": true, "kinetic_energy": "O 92%", "motion": "shifts OH groups"}, {"frequency_cm-1": 438, "symmetry": "Ag", "relative_intensity": null, "raman_active": true, "kinetic_energy": "O 93%", "motion": "shifts OH groups"}, {"frequency_cm-1": 454, "symmetry": "B1g", "relative_intensity": null, "raman_active": true, "kinetic_energy": "O 94%", "motion": "shifts OH groups"}, {"frequency_cm-1": 471, "symmetry": "B3g", "relative_intensity": null, "raman_active": true, "kinetic_energy": "O 93%", "motion": "shifts OH groups"}, {"frequency_cm-1": 508, "symmetry": "B1u (∥ c)", "relative_intensity": 1, "raman_active": false, "kinetic_energy": "O 70%, Zn 27%", "motion": "shifts OH groups"}, {"frequency_cm-1": 509, "symmetry": "B3u (∥ a)", "relative_intensity": 8, "raman_active": false, "kinetic_energy": "O 69%, Zn 28%", "motion": "shifts OH groups"}, {"frequency_cm-1": 510, "symmetry": "B2u (∥ b)", "relative_intensity": 9, "raman_active": false, "kinetic_energy": "O 75%, Zn 21%", "motion": "shifts OH groups"}, {"frequency_cm-1": 511, "symmetry": "Au", "relative_intensity": null, "raman_active": false, "kinetic_energy": "O 75%, Zn 21%", "motion": "shifts OH groups"}, {"frequency_cm-1": 775, "symmetry": "Ag", "relative_intensity": null, "raman_active": true, "kinetic_energy": "O 76%, Mo 19%", "motion": "stretches Mo–O"}, {"frequency_cm-1": 783, "symmetry": "B3u (∥ a)", "relative_intensity": 28, "raman_active": false, "kinetic_energy": "O 59%, H 27%", "motion": "stretches Mo–O"}, {"frequency_cm-1": 793, "symmetry": "B1u (∥ c)", "relative_intensity": 15, "raman_active": false, "kinetic_energy": "O 71%, Mo 19%", "motion": "stretches Mo–O"}, {"frequency_cm-1": 811, "symmetry": "Au", "relative_intensity": null, "raman_active": false, "kinetic_energy": "O 76%, Mo 21%", "motion": "stretches Mo–O"}, {"frequency_cm-1": 822, "symmetry": "B2u (∥ b)", "relative_intensity": 45, "raman_active": false, "kinetic_energy": "O 77%, Mo 22%", "motion": "stretches Mo–O"}, {"frequency_cm-1": 825, "symmetry": "B3g", "relative_intensity": null, "raman_active": true, "kinetic_energy": "O 79%, Mo 21%", "motion": "stretches Mo–O"}, {"frequency_cm-1": 832, "symmetry": "B1g", "relative_intensity": null, "raman_active": true, "kinetic_energy": "O 78%, Mo 21%", "motion": "stretches Mo–O"}, {"frequency_cm-1": 834, "symmetry": "Ag", "relative_intensity": null, "raman_active": true, "kinetic_energy": "H 87%", "motion": "turns OH groups"}, {"frequency_cm-1": 835, "symmetry": "B3u (∥ a)", "relative_intensity": 39, "raman_active": false, "kinetic_energy": "O 59%, H 29%", "motion": "stretches Mo–O"}, {"frequency_cm-1": 836, "symmetry": "B2g", "relative_intensity": null, "raman_active": true, "kinetic_energy": "O 55%, H 34%", "motion": "stretches Mo–O"}, {"frequency_cm-1": 837, "symmetry": "B1u (∥ c)", "relative_intensity": 35, "raman_active": false, "kinetic_energy": "H 77%, O 19%", "motion": "turns OH groups"}, {"frequency_cm-1": 843, "symmetry": "B2g", "relative_intensity": null, "raman_active": true, "kinetic_energy": "H 55%, O 37%", "motion": "turns OH groups"}, {"frequency_cm-1": 862, "symmetry": "Ag", "relative_intensity": null, "raman_active": true, "kinetic_energy": "O 80%, Mo 18%", "motion": "stretches Mo–O"}, {"frequency_cm-1": 867, "symmetry": "B1u (∥ c)", "relative_intensity": 17, "raman_active": false, "kinetic_energy": "O 77%", "motion": "stretches Mo–O"}, {"frequency_cm-1": 884, "symmetry": "B3u (∥ a)", "relative_intensity": 2, "raman_active": false, "kinetic_energy": "O 55%, H 34%", "motion": "stretches Mo–O"}, {"frequency_cm-1": 909, "symmetry": "B2g", "relative_intensity": null, "raman_active": true, "kinetic_energy": "O 88%", "motion": "stretches Mo–O"}, {"frequency_cm-1": 917, "symmetry": "Ag", "relative_intensity": null, "raman_active": true, "kinetic_energy": "O 98%", "motion": "stretches Mo–O"}, {"frequency_cm-1": 921, "symmetry": "B2g", "relative_intensity": null, "raman_active": true, "kinetic_energy": "O 85%", "motion": "stretches Mo–O"}, {"frequency_cm-1": 924, "symmetry": "B3u (∥ a)", "relative_intensity": 5, "raman_active": false, "kinetic_energy": "O 93%", "motion": "stretches Mo–O"}, {"frequency_cm-1": 925, "symmetry": "B1u (∥ c)", "relative_intensity": 3, "raman_active": false, "kinetic_energy": "O 96%", "motion": "stretches Mo–O"}, {"frequency_cm-1": 1008, "symmetry": "B3g", "relative_intensity": null, "raman_active": true, "kinetic_energy": "H 94%", "motion": "turns OH groups"}, {"frequency_cm-1": 1010, "symmetry": "B1g", "relative_intensity": null, "raman_active": true, "kinetic_energy": "H 94%", "motion": "turns OH groups"}, {"frequency_cm-1": 1013, "symmetry": "B2u (∥ b)", "relative_intensity": 9, "raman_active": false, "kinetic_energy": "H 94%", "motion": "turns OH groups"}, {"frequency_cm-1": 1018, "symmetry": "Au", "relative_intensity": null, "raman_active": false, "kinetic_energy": "H 91%", "motion": "turns OH groups"}, {"frequency_cm-1": 3505, "symmetry": "B1u (∥ c)", "relative_intensity": 17, "raman_active": false, "kinetic_energy": "H 94%", "motion": "stretches O–H"}, {"frequency_cm-1": 3506, "symmetry": "Ag", "relative_intensity": null, "raman_active": true, "kinetic_energy": "H 94%", "motion": "stretches O–H"}, {"frequency_cm-1": 3508, "symmetry": "B3u (∥ a)", "relative_intensity": 100, "raman_active": false, "kinetic_energy": "H 94%", "motion": "stretches O–H"}, {"frequency_cm-1": 3512, "symmetry": "B2g", "relative_intensity": null, "raman_active": true, "kinetic_energy": "H 94%", "motion": "stretches O–H"}]}, "ground_state": {"method": "r²SCAN", "program": "dft", "energy_above_hull_meV_per_atom": 0, "magnetic_order": "none"}, "notes_on_the_results": {"notes": ["The Born charges, as means over directions and each element's atoms, are 1.19 for Na, 2.50 for Zn, 3.71 for Mo, −1.60 for O and 0.61 for H. A line's dipole needn't follow from the mean Born charges, since their principal values run from 1.82 to 3.14 for Zn, from −3.62 to −0.65 for O and from 0.23 to 1.28 for H.", "The lowest vibration at Γ, at 24 cm⁻¹, is too near zero to tell whether the crystal would distort."]}, "run_times": {"this_property": ["r²SCAN DFPT Γ-point phonons, permittivity and Born charges with their ground state (36 atoms, 24 k-points, further k-points of its own for the field's response): 1.9 min on 16 vCPUs (Intel Xeon)."]}}